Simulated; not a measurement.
{"formula": "RbLiZnCl4", "space_group": "P2_1/m", "property": "band gap", "method": {"name": "HSE06, without phonons or spin–orbit coupling, but for the values that name the coupling", "program": "dft"}, "caution": "The crystal's structure or ground state is in some doubt; see the notes after the results.", "values": {"band_gap_eV": 5.82, "gap_type": "direct", "valence_top_at": "Γ", "conduction_bottom_at": "Γ", "least_direct_gap_eV": 5.82, "band_gap_with_spin_orbit_eV": 5.81}, "structure": {"cell": {"a": 5.914, "b": 6.899, "c": 9.285, "beta": 114.48}, "sites": [["Rb", "2e", 0.1392, 0.25, 0.4139], ["Li", "2e", 0.3742, 0.25, 1.006], ["Zn", "2e", 0.676, 0.25, 0.809], ["Cl", "2e", 0.0041, 0.25, 0.0411], ["Cl", "2e", 0.7527, 0.25, 0.5931], ["Cl", "4f", 0.4024, 0.0056, 0.7954]], "relaxed_in": "r²SCAN+rVV10", "starting_structure": "a calculated one from the Alexandria database"}, "ground_state": {"method": "r²SCAN+rVV10", "program": "dft", "energy_above_hull_meV_per_atom": 26, "band_gap_eV": 4.97, "magnetic_order": "none"}, "notes_on_the_results": {"notes": ["The gap with spin–orbit coupling is HSE06's, less the 0.01 eV that the coupling takes from the gap in r²SCAN on this structure.", "The remaining notes are on the crystal's structure and ground state.", "The crystal's relaxation moved far from the starting structure."], "on_the_method": {"known_error": "In our tests on ten ionic halides to which it gave 4 to 6 eV, HSE06 was 1.1 to 2.6 eV narrower than the measured band gap."}}, "run_times": {"this_property": ["HSE06 single point with band energies (14 atoms, 16 k-points, bands at 2 k-points): 20 s on 16 vCPUs (Intel Xeon).", "r²SCAN single point (14 atoms, 30 k-points): 10 s on 4 vCPUs (Intel Xeon).", "r²SCAN single point (14 atoms, 120 k-points): 12 s on 16 vCPUs (Intel Xeon).", "r²SCAN single point with band energies (14 atoms, 30 k-points, bands at 86 k-points): 8 s on 16 vCPUs (AMD EPYC).", "r²SCAN single point with band energies (14 atoms, 30 k-points, bands at 10 k-points): 11 s on 4 vCPUs (Intel Xeon).", "r²SCAN+SOC single point with band energies (14 atoms, 30 k-points, with a search for the band edges over many further k-points): 18 s on 16 vCPUs (Intel Xeon).", "Together these used 17 vCPU-minutes.", "Of these, the runs added for a study of the band edges with spin–orbit coupling (methods run: r²SCAN, r²SCAN+SOC) used 12 vCPU-minutes.", "A calculation may also rest on runs that weren't added for it."]}}